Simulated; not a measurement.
{"formula": "C12H10CuN12", "space_group": "P-1", "property": "orbital make-up of the electronic states", "method": {"name": "r²SCAN+rVV10, with Löwdin's projections of the states", "program": "our DFT code", "known_error": "In our tests on 61 crystals, our DFT code and VASP agreed within 0.05 eV on a centre and 1 point on a share nine times in ten, but another choice of orbitals often changes a share by 10 to 60% of itself, and typically moves a centre by 0.1 eV, or by 0.3 for an early metal's d and 0.7 for a metal's p."}, "notes": ["Our DFT code projects the states on free atoms' orbitals, made orthogonal by Löwdin's method, and our own script averages over energy, so counts and shares are approximate.", "A shell's centre is the mean energy of the middle 80% of its filled states, over all its element's atoms, and its marks are the means around their 10% and 90% points. Its count includes its share of the bonds, so a formally empty shell has one too.", "Energies are from the valence-band top, and states are counted down to −12 eV. A shell may have gaps between its marks, so its centre is a mean and needn't be a level. Weight in a distant band can pull a mark far out, and the centre too.", "The shares of the highest filled and the lowest empty state are means over any states that are degenerate with them. Those within 0.3 eV can differ, since a flatter band nearby can outweigh that state.", "The rest of the states lies in shells that aren't named, such as most elements' outer s, or in no orbital, as between the atoms. Most metals' empty p shells aren't projected on, so their neighbours' counts and shares take in part of that weight.", "The remaining notes are on the crystal's structure and ground state.", "Without a U, the gap in r²SCAN+rVV10 of a compound with moments on an open d shell can be several times too narrow.", "r²SCAN+rVV10 can choose the wrong magnetic order, or give one to a crystal that really has none."], "caution": "Some of these results are doubtful; see the notes after them.", "structure": {"cell": {"a": 6.25, "b": 7.043, "c": 9.185, "alpha": 101.67, "beta": 99.71, "gamma": 109.91}, "sites": [["Cu", "1a", 0, 0, 0], ["C", "2i", 0.1174, 0.1443, 0.3372], ["C", "2i", 0.1407, 0.6226, 0.8964], ["C", "2i", 0.2559, 0.2128, 0.4843], ["C", "2i", 0.2692, 0.3508, 0.8743], ["C", "2i", 0.431, 0.129, 0.2441], ["C", "2i", 0.4944, 0.2398, 0.5045], ["N", "2i", 0.1055, 0.7705, 0.9498], ["N", "2i", 0.1621, 0.4591, 0.8198], ["N", "2i", 0.2031, 0.0992, 0.2148], ["N", "2i", 0.3553, 0.2347, 0.9047], ["N", "2i", 0.3566, 0.6912, 0.3556], ["N", "2i", 0.4199, 0.8013, 0.6186], ["H", "2i", 0.0662, 0.8762, 0.686], ["H", "2i", 0.1852, 0.2497, 0.5808], ["H", "2i", 0.1897, 0.6821, 0.3453], ["H", "2i", 0.4202, 0.6912, 0.2613], ["H", "2i", 0.4968, 0.0892, 0.1451]], "relaxed_in": "r²SCAN+rVV10", "starting_structure": "a measured one from the Crystallography Open Database"}, "values": {"filled_shells": {"Cu 3d": {"electrons_per_atom": 9.3, "centre_eV": -2.19, "lower_mark_eV": -4.8, "upper_mark_eV": -0.6}, "C 2p": {"electrons_per_atom": 2.4, "centre_eV": -5.38, "lower_mark_eV": -10.3, "upper_mark_eV": -1.7}, "N 2p": {"electrons_per_atom": 3.8, "centre_eV": -4.23, "lower_mark_eV": -10.0, "upper_mark_eV": -0.7}, "H 1s": {"electrons_per_atom": 0.6, "centre_eV": -6.76, "lower_mark_eV": -10.6, "upper_mark_eV": -3.6}}, "shares_within_0.3_eV_of_the_valence_band_top_percent": {"N 2p": 56, "Cu 3d": 28, "C 2p": 7, "H 1s": 1, "the rest": 8}, "shares_within_0.3_eV_of_the_conduction_band_bottom_percent": {"Cu 3d": 59, "N 2p": 23, "C 2p": 2, "H 1s": 1, "the rest": 15}, "shares_of_the_highest_filled_state_percent": {"N 2p": 57, "Cu 3d": 25, "C 2p": 4, "H 1s": 1, "the rest": 13}, "shares_of_the_lowest_empty_state_percent": {"Cu 3d": 59, "N 2p": 22, "C 2p": 2, "H 1s": 2, "the rest": 15}, "other_spins_edge_below_the_valence_band_top_eV": 0.04, "other_spins_edge_above_the_conduction_band_bottom_eV": 1.67, "top_and_bottom_have_opposite_spins": true}, "ground_state": {"method": "r²SCAN+rVV10", "program": "our DFT code", "energy_above_hull_meV_per_atom": 233, "magnetic_order": "ferromagnetic", "kind_of_order_is_decided_in_this_method": false}, "notes_on_the_results": {"notes": ["What a shell has below the lowest energy that is counted, as in the 2s bands of N, O and F, is left out, so its count can be short. That limit may run through a band here, so the marks and centres of C 2p and H 1s may depend on it.", "The remaining notes are on the crystal's structure and ground state.", "Its volume ends 6% smaller than in the measured structure from which it began. The calculation leaves out thermal and zero-point expansion.", "The magnetic order is undecided, since the lowest states are too close to rank with confidence.", "The gap depends on the order: in r²SCAN+rVV10 and on the same k-points, another state, with opposed spins and no net moment, has a gap that is 0.06 eV wider."]}, "run_times": {"this_property": ["Our DFT code, r²SCAN+rVV10 single point with density of states (35 atoms, 60 k-points, 630-point k-mesh for the density of states, spin-polarised): 2.9 min on 16 vCPUs (AMD EPYC)."]}}